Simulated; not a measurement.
{"step": "CH2CHCCH* → CH2CHCC* + H*", "face": "PtSi(011)", "about": "Part of a network of reactions for the thermal atomic layer deposition of PtSi on itself. The slab was cut from the crystal at rev-vdW-DF2's lattice (a = 5.657, b = 3.626, c = 5.967 Å), and is 8.2 Å thick, with its lowest 50% of atoms held and Si outermost. In rev-vdW-DF2 it had the lowest surface energy of 37 endings of 9 low-index faces that aren't polar, each in its smallest cell, at chemical potentials midway between those of the film's equilibria with its two neighbouring solids. In rev-vdW-DF2's tests of this slab with Cl, CO and an adatom, a finer k-mesh than the energies' moved an energy of adsorption by up to 0.02 eV (1.4%), and more held layers by 0.11 eV (9.7%), where the percentages are of those energies' mean size.", "method": "Plane-wave PAW DFT in our DFT code. rev-vdW-DF2 made the structures and vibrations, from starts that learned potentials proposed, and r²SCAN+rVV10, optB88-vdW and RPBE are single points on those structures. optB88-vdW is close kin to rev-vdW-DF2, so their agreement shows little, and RPBE has no dispersion, so it binds large fragments too weakly. A star marks what is adsorbed. Each fragment is alone in its cell on a clean face, where a film that grows is crowded and rough. Energies are electronic, with no zero-point energy unless they say so. The slab is Pt48Si48, with its lowest 48 atoms held, in a cell of 1.58 nm² by 25 Å, with a dipole correction. Its k-mesh is 2×2 shifted for structures and 2×2 shifted for energies, which are extrapolated from a Gaussian smearing of 0.2 eV. Each energy had a search for lower electronic states. rev-vdW-DF2's also tested for a magnet, and the other methods have spin only where it found one. Wavenumbers are with the slab held still, so by the reduced mass the stretch of a bond to one of its atoms is too low, by up to about half where that atom is much the lighter. Reactants and products are each at their lowest found, and apart, from runs that aren't among those timed here. Free molecules and solids were relaxed in rev-vdW-DF2 too, in cells and meshes of their own, and each method has one cutoff for them and the slab. Atoms count as bonded within 1.22 times the sum of their covalent radii plus 0.1 Å, and hollows of different stacking aren't told apart.", "search": "The learned potential PET-MAD began 18 scans and 40 guesses with the bonds half made, and refined the lowest, which it also tried at 24 other places. Another learned potential climbed from 32 copies of the lowest tops. DFT tried 2 of the lowest paths, and a lower one may exist. Moves between sites and conformers are taken to be faster than the step. One calculator jumped between all these structures, which is the likely cause of any warning on its trajectory's energy.", "known_errors": ["Against 15 barriers of small molecules on Ru, Rh, Ir and NiAl, derived from measurements (three are those of functionals that match molecular beams, one of them RPBE), the mean absolute error was 0.41 eV (46% of the mean size) in rev-vdW-DF2, 0.50 (55%) in r²SCAN+rVV10, 0.35 (39%) in optB88-vdW and 0.16 (18%) in RPBE. On average rev-vdW-DF2 put the 7 from the gas 0.56 eV (77%) too low, the 5 splittings on the surface 0.29 eV (31%) too low and the 3 recombinations 0.28 eV (22%) too high. In rev-vdW-DF2, 29 differences between them of over 0.2 eV (0.87 on average) were 58% off, and 86% had the right sign. So rev-vdW-DF2 missed our pass mark (0.2 eV and 25%, with differences under 50% off and 85% right in sign). RPBE met it. Trends between faces are barely tested. No measured case had a halogen, a precursor or a large ligand, or was on Mo or a silicide.", "A random 162 steps were searched again on PET-MAD alone, about three times as hard and from another seed. In rev-vdW-DF2 its top was over 0.1 eV lower (about 14% of a typical barrier) in 24, and that much higher in 11. Only 10 of the lower ones were converged saddles that lead to the products, and those were at most 0.5 eV lower.", "As a test of the program alone, VASP made r²SCAN+rVV10 single points on the same structures for 1099 steps of smaller fragments without spin. Its barriers differed from our DFT code's by a mean 0.004 eV (0.6% of their mean size), and by at most 0.03."], "outcome": "The top is a saddle that was converged on DFT's forces, with a negative curvature along its mode. DFT relaxations from its two sides gave the structures before and after it. Those could stop at 0.05 eV/Å, so either may be a shelf and no true minimum.", "top_above_the_reactants_eV": {"rev-vdW-DF2": 2.01, "r²SCAN+rVV10": 2.1, "optB88-vdW": 2.06, "RPBE": 2.18, "range": "0.17 eV, 8% of their mean size (0.09 eV without RPBE)"}, "top_above_the_free_molecule_eV": {"rev-vdW-DF2": -0.86, "r²SCAN+rVV10": -1.22, "optB88-vdW": -0.78, "RPBE": 0.07, "range": "1.29 eV, 176% of their mean size (0.44 eV without RPBE)", "signs": "differ, but only by RPBE's"}, "reaction_energy_eV": {"rev-vdW-DF2": 0.69, "r²SCAN+rVV10": 0.58, "optB88-vdW": 0.68, "RPBE": 0.86, "range": "0.28 eV, 40% of their mean size (0.11 eV without RPBE)", "signs": "agree"}, "rates": {"about": "By transition-state theory, at kT/h over the highest in free energy of the top and the two sides, with no tunnelling, diffusion or count of equivalent paths. Where two fragments meet, a constant is per site, and is to be multiplied by both coverages. The adsorbate's atoms vibrate harmonically on a rigid slab, with imaginary modes and those under 50 cm⁻¹ raised to that, which understates the entropy of what is loosely bound.", "°C": [200, 300, 400], "forward": {"rev-vdW-DF2_zero_point_change_to_the_top_eV": -0.19, "rev-vdW-DF2_prefactor_over_the_top_at_300_°C_per_s": "6.9e+12", "log10_rate_constant_per_s": {"rev-vdW-DF2": [-6.6, -3.1, -0.7], "r²SCAN+rVV10": [-7.6, -4.0, -1.4], "optB88-vdW": [-7.1, -3.6, -1.1], "RPBE": [-8.5, -4.7, -2.0], "range": [1.9, 1.6, 1.3], "range_without_RPBE": [1.0, 0.9, 0.7]}}, "backward": {"rev-vdW-DF2_zero_point_change_to_the_top_eV": -0.1, "rev-vdW-DF2_prefactor_over_the_top_at_300_°C_per_s": "2.0e+13", "log10_rate_constant_per_s": {"rev-vdW-DF2": [0.3, 2.7, 4.3], "r²SCAN+rVV10": [-2.0, 0.8, 2.7], "optB88-vdW": [-0.4, 2.1, 3.8], "RPBE": [0.2, 2.5, 4.2], "range": [2.3, 1.9, 1.6], "range_without_RPBE": [2.3, 1.9, 1.6]}}, "from_the_gas": {"about": "Of an ideal gas that is trapped at every collision, and then either leaves or takes this step, on 15 sites a nm².", "collisions_per_site_and_s_at_10_Pa": [11000.0, 10000.0, 9400.0], "log10_chance_per_collision": {"rev-vdW-DF2": [0.0, 0.0, 0.0], "r²SCAN+rVV10": [0.0, 0.0, 0.0], "optB88-vdW": [0.0, 0.0, 0.0], "RPBE": [-5.4, -5.4, -5.3], "range": [5.4, 5.4, 5.3], "range_without_RPBE": [0.0, 0.0, 0.0]}}}, "in_rev-vdW-DF2": {"apart": {"CH2CHCCH*": "C to 1 Si (×2)", "CH2CHCC*": "C to 1 Si (×3)", "H*": "H to 1 Si"}, "along_the_path": {"before": {"eV_against_the_top_on_the_structures_mesh": -1.53, "parting_C1–H2_Å": 1.09, "bonded": "C to 1 Si (×2)"}, "top": {"eV_against_the_top_on_the_structures_mesh": 0.0, "parting_C1–H2_Å": 1.61, "bonded": "C to 1 Pt and 1 Si; H to 1 Si; C to 1 Si"}, "after": {"eV_against_the_top_on_the_structures_mesh": -1.13, "parting_C1–H2_Å": 3.63, "bonded": "C to 2 Pt and 1 Si; H to 1 Si; C to 1 Si"}}, "at_the_top": {"bonds_to_the_slab_Å": {"C1–Si(s)": [1.88], "C1–Pt(s)": [2.47], "H2–Si(s)": [1.71], "C6–Si(s)": [1.95]}, "own_bonds_Å": {"C1–C3": 1.3, "C3–C4": 1.33, "C4–H5": 1.1, "C4–C6": 1.5, "C6–H7": 1.1, "C6–H8": 1.1}, "bader_charge_e": -1.5, "bader_charges_e": {"C1": -0.67, "H2": -0.19, "C3": -0.27, "C4": 0.06, "H5": 0.06, "C6": -0.57, "H7": 0.04, "H8": 0.04}, "work_function_eV": {"clean": 5.07, "with_it": 4.83}, "d_band_centre_of_the_bonded_atoms_when_clean_eV": -3.52, "largest_move_of_a_slab_atom_Å": 0.17, "wavenumbers_cm-1": "1216i 113 153 188 215 320 345 476 500 530 704 730 824 914 1077 1108 1165 1234 1340 1383 1795 2931 2993 3010", "structure_Å": "C1 0.00 0.00 1.21; H2 0.57 1.50 1.33; C3 0.73 -0.98 1.67; C4 1.42 -2.05 2.05; H5 0.83 -2.84 2.55; C6 2.86 -2.37 1.80; H7 3.19 -3.20 2.44; H8 3.51 -1.50 1.98; Pt(s) 0.77 0.24 -1.13; Si(s) -1.43 0.14 0.00; Si(s) 0.88 2.54 0.00; Si(s) 3.26 -2.87 -0.03"}}, "notes": ["No barrier was sought between the gas and its adsorbed state."], "doubts": ["Some of these results are doubtful; see the notes after them."], "notes_on_the_results": {"doubts": ["CH2CHCC* moves an atom of the slab by 0.99 Å, so it doesn't simply lie on the face as that was cut."]}, "run_times": ["a search for a fragment's poses with the learned potential PET-MAD (104 atoms): 567 s on 16 vCPUs (AMD EPYC).", "a search for a step's saddles with the learned potential PET-MAD (104 atoms): 670 s on 16 vCPUs (AMD EPYC).", "rev-vdW-DF2 search for a saddle and its ends in our DFT code, with the learned potential PET-MAD choosing the steps (104 atoms): 1,676 s on 16 vCPUs (Intel Xeon).", "rev-vdW-DF2 relaxation of a slab in our DFT code (96 atoms): 43 s on 16 vCPUs (AMD EPYC).", "rev-vdW-DF2 single point on a slab in our DFT code, with a search for lower electronic states, 3 runs (96 to 104 atoms): 25 to 295 s each on 16 vCPUs (AMD EPYC).", "r²SCAN+rVV10 single point on a slab in our DFT code, with a search for lower electronic states, 2 runs (96 to 104 atoms): 137 to 266 s each on 16 vCPUs (AMD EPYC, Intel Xeon).", "optB88-vdW single point on a slab in our DFT code, with a search for lower electronic states, 2 runs (96 to 104 atoms): 42 to 65 s each on 16 vCPUs (AMD EPYC, Intel Xeon).", "RPBE single point on a slab in our DFT code, with a search for lower electronic states, 2 runs (96 to 104 atoms): 25 to 49 s each on 16 vCPUs (AMD EPYC).", "searches for saddles and their ends with a learned potential, and not DFT (104 atoms): 8 s on one shared H100.", "rev-vdW-DF2 force constants of an adsorbate by finite differences in our DFT code, 2 runs (104 atoms): 493 to 511 s each on 16 vCPUs (AMD EPYC)."]}